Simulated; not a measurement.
{"formula": "Hf3Ti3NiSb2", "space_group": "P-62m", "property": "surface energy and work function", "of": {"face": "(0 0 0 1)", "terminations": ["Ti3Sb2, with Hf3Ni at 1.83 Å beneath it as cut", "Hf3Ni, with Ti3Sb2 at 1.83 Å beneath it as cut"]}, "method": {"name": "r²SCAN on a slab", "program": "dft", "known_error": "In our r²SCAN tests on four faces of Fe and Ni, work functions were 0.25 to 1.0 eV too low, and Fe's mean surface energy matched measurement; other magnets' are untested."}, "notes": ["The surface stress is rough: in our test on one face of a metal, it went from 0.8 to 1.9 N/m with the mesh and the thickness.", "The moments are sizes, for each element's outermost atoms, however deep those lie. Each is within a sphere whose radius is about 0.4 of its atom's shortest bond, so a change in that bond at the face changes the value by that alone.", "The cut breaks 19.2 Hf–Ti (3.09 to 3.33 Å), 12.8 Hf–Sb (2.91 to 2.92 Å), 6.4 Hf–Hf (3.65 Å) and 6.4 Ti–Ni (2.49 to 2.50 Å) bonds per nm², for the two new faces together.", "The slab's two sides differ, so its energy and stress are their means, and any pair of numbers is in the order of the terminations.", "The slab is bare and stoichiometric. A learned potential (PET-OMat) chose its cut and starting positions, from which r²SCAN relaxed it, with its middle held. A reconstruction may have been missed, and no other thickness was tried.", "The values leave out spin–orbit coupling."], "caution": "Some of these results are doubtful; see the notes after them.", "values": {"mean_surface_energy_J_per_m2": 1.89, "work_function_eV": [4.08, 3.67], "mean_tensile_surface_stress_averaged_over_directions_N_per_m": 1.0, "outer_atoms_move_out_from_slab_middle_A": [{"Ti": -0.28, "Sb": 0.23}, {"Hf": -0.14, "Ni": -0.04}], "moment_within_spheres_of_topmost_atoms_μB": [{"Ti": 0.77}, {"Ti": 0.43}], "their_moment_within_spheres_in_the_crystal_μB": [{"Ti": 0.28}, {"Ti": 0.28}]}, "structure": {"cell": {"a": 7.348, "c": 3.655}, "sites": [["Hf", "3f", 0.3897, 0, 0], ["Ti", "3g", 0.7688, 0, 0.5], ["Ni", "1a", 0, 0, 0], ["Sb", "2d", "1/3", "2/3", 0.5]], "relaxed_in": "r²SCAN", "starting_structure": "a calculated one from the Open Quantum Materials Database", "slab": {"atoms": 54, "thickness_A": 11.0, "surface_cell": {"a": 7.36, "b": 12.71, "gamma": 90.0}}}, "ground_state": {"method": "r²SCAN", "program": "dft", "energy_above_hull_meV_per_atom": 0, "magnetic_order": "antiferromagnetic", "kind_of_order_is_decided_in_this_method": false}, "notes_on_the_results": {"notes": ["The slab was started in the crystal's magnetic order, and no other was tried, but the spins of some Ti atoms near a face turned over.", "The remaining notes are on the crystal's structure and ground state.", "The magnetic order is undecided, since the lowest states are too close to rank with confidence. Only some starts reach its moments, and DFT often gives such a metal moments that the real one lacks, so this one's may not be real."]}, "run_times": {"this_property": ["The learned potential PET-OMat, first guess at the structure, which DFT may not use (18 atoms): 8 s on 4 vCPUs (AMD EPYC).", "The learned potential PET-OMat, screening and relaxations of candidate slabs, 3 runs (at most 96 atoms): from 35 s (1 face) to 2.1 min (9 faces) on 16 vCPUs, summing to 3.4 min.", "r²SCAN relaxation in a fixed cell, 3 runs (spin-polarised, cell with vacuum): from 3.8 min (36 atoms, 25 k-points, 6 steps) to 7.0 min (54 atoms, 15 k-points, 5 steps) on 16 vCPUs (AMD EPYC), summing to 16 min.", "r²SCAN single point, 6 runs (spin-polarised): from 3.3 min (36 atoms, 64 k-points, cell with vacuum) to 7.8 min (18 atoms, 720 k-points) on 16 vCPUs (AMD EPYC), summing to 35 min.", "Together these used 14 vCPU-hours.", "These runs were for 3 cuts of its faces together."]}}